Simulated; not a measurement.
{"formula": "Cs2U3PuO12", "space_group": "R-3m", "property": "refractive index and optical absorption", "method": {"name": "r²SCAN by independent particles, moved to HSE06's gap, without excitons, local fields, phonons or spin–orbit coupling", "program": "dft", "known_error": "We have no test on magnets, and in our tests on 54 other crystals with direct gaps over 1.2 eV, it missed the refractive index measured below the gap by 3% on average."}, "notes": ["Spin–orbit coupling, which is left out, splits a partly filled f shell, and may change the gap and this spectrum markedly.", "The onsets share the error of HSE06's gap. We have no test on such magnets, and in our tests on four magnetic dioxides of actinides HSE06 missed the measured gap by 0.3 eV on average.", "The remaining notes are on the crystal's structure and ground state.", "A partly filled 5f shell has several states in r²SCAN, and a calculation can end in one that is up to 0.1 eV per atom above the lowest, with another gap and another ranking of the magnetic orders.", "r²SCAN puts the filled 5f levels of plutonium too high and the empty ones too low, so the real gap may be much wider than r²SCAN's, as it was by 1.5 to 2 eV in our tests of three dioxides.", "The ground state's two gaps alone don't show whether spin–orbit coupling has inverted the bands.", "With spin–orbit coupling a gap in r²SCAN is usually too narrow, unless the bands are inverted, so it needn't be nearer the real one than the gap without.", "r²SCAN can choose the wrong magnetic order, or give one to a crystal that really has none."], "caution": "The crystal's structure or ground state is in some doubt; see the notes after the results.", "structure": {"cell": {"a": 7.968, "c": 19.279}, "sites": [["Cs", "6c", 0, 0, 0.3785], ["U", "9d", 0.5, 0, 0.5], ["Pu", "3a", 0, 0, 0], ["O", "18h", 0.1268, 0.8732, 0.1862], ["O", "18h", 0.1318, 0.8682, 0.9344]], "relaxed_in": "r²SCAN", "starting_structure": "a calculated one from the Alexandria database"}, "values": {"refractive_index_at_long_wavelengths": 1.96, "electronic_permittivity": 3.83, "refractive_index_at_589_nm": 2.01, "refractive_index_at_589_nm_by_polarisation": {"across c": 1.99, "along c": 2.05}, "birefringence_at_long_wavelengths": 0.055, "birefringence_at_589_nm": 0.062, "abbe_number": 23, "onset_of_direct_absorption_at_1_per_μm_eV": 3.25, "onset_above_band_gap_eV": 0.04, "onset_of_direct_absorption_at_10_per_μm_eV": 4.76, "direct_absorption_at_589_nm_per_μm": 0, "efficiency_of_an_ideal_solar_cell_0.5_μm_thick_by_direct_absorption_percent": 1.6}, "ground_state": {"method": "r²SCAN", "program": "dft", "energy_above_hull_meV_per_atom": 22, "magnetic_order": "ferromagnetic", "kind_of_order_is_decided_in_this_method": false}, "notes_on_the_results": {"notes": ["Every transition is moved up by 2.12 eV, which makes the least direct gap 3.25 eV, as in HSE06. The band gap in HSE06 is 3.21 eV, and without phonons nothing is absorbed between the two.", "The transition across r²SCAN's least direct gap, at Γ, is forbidden or nearly so: its Kane energy 2|p|²/m is under 0.01 eV. The first transition at that point whose mean Kane energy is 1 eV or more lies 2.28 eV higher.", "Some polarisation reaches 1 per μm at 3.25 eV, and each has done so by 3.42 eV. But they don't all reach it at once until 3.60 eV. By axis, it is first reached at 3.41 eV across c and 3.25 eV along c.", "Up to 10 eV, the mean ε₂, smoothed by 0.1 eV, has peaks of 4.3 at 5.4 eV, 3.8 at 7.9 eV and 3.8 at 9.0 eV.", "The shift exceeds the gap that it corrects, so the strength of the absorption near the edge is uncertain. Where that absorption is strong, the index is uncertain too, even at long wavelengths. In a magnet one shift for all transitions is crude, and those within an ion's own shell, which colour many such crystals, are missing. With uranium and Pu, spin–orbit coupling could lower the edge by anything from almost nothing to about 1.2 eV, and no value from this spectrum is corrected for that. If p, d or f levels of uranium and Pu form a band edge, spin–orbit coupling mixes them, which can brighten a weak or forbidden transition, though not one that parity forbids, and can shrink the spread between polarisations. r²SCAN misplaces the f levels of uranium and Pu, so the transitions from or to them are unreliable.", "The remaining notes are on the crystal's structure and ground state.", "The ground state's moments on plutonium are the spins alone, without the orbital moments that spin–orbit coupling brings. The real moments on plutonium, and their order, may be quite different, or they may vanish.", "The magnetic order is undecided, since the lowest states are too close to rank with confidence. The spins lie 7.9 Å or more apart and hardly couple, so they would be paramagnetic at all but the lowest temperatures."]}, "run_times": {"this_property": ["HSE06 single point with band energies, 2 runs (18 atoms, 3×3×3 k-mesh, bands at 3 k-points, spin-polarised): 5.0 to 5.5 min each on 16 vCPUs (Intel Xeon).", "PBEsol+U single point, 2 runs (18 atoms, 2×2×2 k-mesh, spin-polarised): 23 to 25 s each on 4 vCPUs (Intel Xeon).", "PBEsol+U search for the lowest filling of the orbitals (18 atoms, 2×2×2 k-mesh, spin-polarised, light settings): 3.0 min on 4 vCPUs (Intel Xeon).", "r²SCAN single point with independent-particle optics, 2 runs (18 atoms, 128 k-points, spin-polarised): 53 s (1 k-point for the optics, 74 empty bands) and 15 min (117 empty bands, k·p interpolation between the k-points) on 16 vCPUs (Intel Xeon).", "Together these used 7.3 vCPU-hours."]}}